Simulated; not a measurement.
{"material": "amorphous SiO₂/largely crystalline HfO₂ with an oxide layer of 75% Po and 25% Lu", "family": "dipole layers between amorphous silica and largely crystalline hafnia", "design": {"dopant": "Lu", "codopant": "Po", "share": 75}, "added_cations_1e14_per_cm2": {"Lu": 1.81, "Po": 5.44}, "method": "Learned potentials made this structure. NEP89 quenched the two films, and PET-MAD relaxed them, and then, with every mass set to 25 u, melted the middle of the stack at 5000 K, held it at 3200 K for 4.5 ps, cooled it to 1400 K in 9 ps and then to 100 K, and relaxed it. r²SCAN at 500 eV (PAW, Γ point, dipole correction) then relaxed it for up to 12 steps, towards 0.12 eV/Å. Atoms tagged 0 stayed where the potentials put them, and those tagged 2 moved as one body. The undoped stacks' and crystalline oxides' values were calculated beforehand in the DFT code, with the same PAW files. A threshold shift is the vacuum step of a blank, which is the same stack with a layer of HfO₂, less this stack's.", "check_against_measurements": "This method missed its check: for six elements, differences between mean shifts were 0.32 V off, where 0.25 was allowed and predicting no change gives 0.44. That supports a large change's direction, and not its size. The other quantities are unchecked. No measured shift was compared for Lu. No measured shift was compared for Po.", "limits": "There is no silicon channel, gate metal or fixed charge, and the layer was put at the interface by hand. The potentials have no explicit long-range electrostatics. PET-MAD's energies favour large dipoles more than r²SCAN's do, so it probably exaggerates differences between layers. The slab's free faces can set its gap. The melt's height is fixed by an assumed volume for each oxide, which the added thickness mostly repeats.", "note": "This is one small glass. Its step scatters from glass to glass by 0.6 to 1.2 V, depending on the layer, so only the mean of many is a prediction. A state's shares are as the DFT code divides it among the atoms, and another division would give other shares.", "zero_of_the_shifts": "The blank only adds HfO₂ to HfO₂, which should shift nothing, yet its vacuum step lies 0.26 ± 0.05 V from that of the stack with no layer, for an unknown cause. So the zero of these shifts is unsure by about that much, and those from the blank were mostly more negative than the measured ones.", "threshold_shift_of_all_cells_V": {"mean": -0.796, "standard_error": 0.071, "cells": 125, "mean_from_the_stack_with_no_layer": -0.527}, "r2SCAN": {"vacuum_step_hafnia_less_silica_eV": 0.468, "slab_gap_eV": 1.712, "highest_filled_state_shares": {"O": 0.95, "Si": 0.0, "Hf": 0.05, "Po": 0.0, "Lu": 0.0}, "lowest_empty_state_shares": {"O": 0.46, "Si": 0.05, "Hf": 0.0, "Po": 0.49, "Lu": 0.0}, "threshold_shift_V": -2.374, "largest_force_left_eV_per_angstrom": 0.08, "dopants": {"Lu": {"effective_coordination_number": 5.41, "oxygen_bond_angstrom": 2.232, "share_of_its_oxygens_on_Si": 0.25, "share_of_its_oxygens_on_Hf": 0.75}, "Po": {"effective_coordination_number": 3.67, "oxygen_bond_angstrom": 2.07, "share_of_its_oxygens_on_Si": 0.59, "share_of_its_oxygens_on_Hf": 0.32}}, "Si_O_Si_bridges": 40, "oxygens_on_one_Si": 16, "O_O_bonds": 0}, "structure_from_the_learned_potentials": {"cell_angstrom": [10.5, 10.5, 30.0], "elements": "O O O O O Si O Si O O O O Si O Si O Si O Si O O O O Si O Si Si Si O Si O O O Si O Si Si O Si Si O O Si O O Si O Si O O O O O O O Si Si O O O O Si O O O O O O Si O O Si O Hf O O O O Hf Hf O O Hf O O Hf O O Hf O Hf O O O O O Hf O Hf O O O O O O O Hf O O O Hf Hf Hf O O Hf O Hf Hf O O O Hf Hf Hf O O O O O O Hf Hf Hf O O Hf O O O O O O Hf Po O O Po O O Po O O Po Lu O O O O O O O O O Po Po Lu", "tags": "00010111010101100110000000010110111000000010110111001100010111111011110112222121121122112121222212112222122121122112121222111122211211121111121211111111111111111111111", "positions_angstrom": [[1.98, 3.914, 8.181], [7.871, 2.614, 8.299], [5.545, 5.747, 6.803], [4.334, 7.474, 9.933], [4.013, 0.08, 6.223], [0.702, 9.747, 13.597], [3.718, 3.429, 11.077], [0.986, 5.756, 11.742], [9.98, 6.447, 5.421], [1.155, 6.909, 16.452], [4.756, 4.007, 8.57], [4.684, 0.433, 12.593], [0.583, 4.335, 8.91], [6.282, 9.09, 10.696], [3.573, 7.207, 11.338], [0.914, 9.46, 9.16], [7.845, 2.907, 6.684], [10.464, 2.258, 12.667], [1.971, 0.066, 9.727], [8.814, 4.104, 6.162], [8.344, 1.584, 5.848], [6.611, 7.559, 8.48], [1.002, 4.284, 5.767], [5.262, 9.753, 6.839], [1.362, 9.98, 6.647], [8.335, 0.04, 6.371], [10.143, 5.045, 6.261], [10.357, 1.108, 11.562], [5.351, 8.254, 6.215], [4.711, 4.936, 15.033], [9.265, 2.12, 15.094], [2.798, 0.661, 8.474], [10.231, 6.132, 12.618], [8.475, 1.082, 16.129], [7.468, 0.032, 15.521], [9.176, 7.733, 6.059], [5.084, 4.227, 7.001], [10.095, 8.07, 7.356], [2.203, 3.553, 6.593], [0.196, 9.522, 7.712], [6.27, 3.27, 6.433], [4.989, 9.603, 8.426], [3.506, 9.867, 12.261], [9.394, 0.018, 7.626], [9.007, 1.22, 10.542], [5.003, 3.389, 10.056], [2.123, 1.965, 6.288], [3.504, 4.423, 12.353], [10.302, 10.139, 12.292], [6.069, 4.364, 10.805], [6.756, 10.362, 6.71], [8.835, 9.25, 5.442], [1.981, 7.019, 11.309], [2.272, 10.177, 13.263], [10.26, 2.956, 9.083], [2.582, 0.539, 6.875], [6.294, 7.138, 6.932], [3.05, 9.897, 10.72], [7.734, 7.048, 6.252], [4.171, 4.009, 13.772], [7.593, 4.973, 12.882], [7.272, 3.843, 11.768], [8.094, 7.654, 13.867], [1.937, 4.688, 12.582], [1.162, 1.154, 10.592], [10.331, 5.324, 7.864], [5.589, 1.835, 10.049], [0.69, 5.054, 10.32], [8.828, 2.587, 9.61], [8.47, 3.706, 10.707], [3.7, 4.014, 6.185], [5.564, 8.44, 9.41], [5.187, 2.456, 20.981], [1.783, 7.38, 23.051], [5.28, 0.697, 24.579], [0.032, 1.011, 22.753], [5.28, 3.504, 24.517], [4.889, 8.59, 16.017], [8.784, 2.13, 23.046], [5.426, 0.984, 19.378], [1.573, 2.305, 20.84], [1.78, 0.698, 24.574], [3.309, 3.502, 20.374], [6.962, 2.398, 19.294], [5.284, 8.758, 24.525], [5.284, 7.382, 23.056], [0.523, 4.053, 15.846], [5.01, 0.401, 17.394], [3.534, 10.046, 24.15], [3.508, 1.554, 19.337], [0.034, 10.048, 24.149], [2.089, 1.332, 16.637], [3.532, 1.012, 22.759], [8.783, 5.945, 24.576], [5.278, 5.944, 24.579], [7.037, 8.79, 22.574], [1.66, 1.521, 18.63], [0.032, 6.264, 22.757], [8.685, 1.208, 19.299], [5.631, 3.938, 15.948], [1.781, 5.944, 24.572], [3.532, 6.265, 22.756], [1.779, 3.505, 24.512], [7.032, 6.265, 22.764], [4.011, 8.332, 12.455], [3.526, 3.534, 22.562], [0.03, 4.794, 24.141], [5.42, 7.452, 20.956], [0.032, 8.785, 22.571], [8.938, 2.389, 20.968], [0.09, 3.793, 20.431], [3.529, 4.794, 24.143], [5.281, 2.13, 23.05], [8.898, 10.1, 20.474], [1.825, 7.713, 20.868], [7.034, 10.048, 24.155], [2.805, 6.104, 18.399], [1.781, 2.129, 23.043], [6.981, 8.839, 20.393], [1.786, 8.756, 24.52], [8.781, 3.506, 24.515], [0.028, 3.536, 22.558], [1.383, 5.028, 17.44], [3.367, 7.456, 16.964], [0.09, 8.831, 20.429], [7.929, 5.315, 17.394], [7.031, 3.539, 22.564], [7.033, 1.015, 22.765], [8.784, 8.757, 24.528], [10.202, 7.87, 18.732], [2.266, 3.537, 18.468], [7.031, 4.795, 24.148], [6.658, 3.931, 20.552], [3.602, 6.884, 20.141], [10.326, 2.419, 18.857], [8.787, 0.698, 24.576], [8.769, 6.428, 19.004], [1.904, 4.867, 20.769], [4.876, 4.898, 20.125], [0.891, 10.191, 19.112], [9.099, 8.15, 16.18], [3.541, 8.788, 22.569], [8.811, 7.544, 20.874], [8.784, 7.384, 23.056], [6.657, 6.805, 12.845], [7.643, 2.313, 16.9], [9.397, 0.441, 17.317], [3.779, 0.061, 15.903], [0.327, 0.084, 14.918], [5.556, 10.173, 20.746], [9.942, 6.822, 14.802], [8.397, 4.908, 20.292], [2.404, 9.218, 16.601], [7.694, 4.067, 15.889], [6.866, 9.026, 16.911], [5.765, 6.115, 14.541], [0.7, 8.198, 13.988], [10.454, 5.161, 18.769], [6.88, 2.493, 12.553], [4.212, 5.858, 11.993], [3.564, 5.654, 15.867], [7.102, 10.313, 18.69], [7.229, 7.697, 18.662], [4.118, 8.119, 18.686], [6.455, 0.67, 11.538], [0.766, 2.292, 14.73], [0.259, 9.174, 17.107]]}, "structure_after_r2SCAN": {"cell_angstrom": [10.5, 10.5, 30.0], "elements": "O O O O O Si O Si O O O O Si O Si O Si O Si O O O O Si O Si Si Si O Si O O O Si O Si Si O Si Si O O Si O O Si O Si O O O O O O O Si Si O O O O Si O O O O O O Si O O Si O Hf O O O O Hf Hf O O Hf O O Hf O O Hf O Hf O O O O O Hf O Hf O O O O O O O Hf O O O Hf Hf Hf O O Hf O Hf Hf O O O Hf Hf Hf O O O O O O Hf Hf Hf O O Hf O O O O O O Hf Po O O Po O O Po O O Po Lu O O O O O O O O O Po Po Lu", "tags": "00010111010101100110000000010110111000000010110111001100010111111011110112222121121122112121222212112222122121122112121222111122211211121111121211111111111111111111111", "positions_angstrom": [[1.98, 3.914, 8.181], [7.871, 2.614, 8.299], [5.545, 5.747, 6.803], [4.38, 7.543, 9.968], [4.013, 0.08, 6.223], [0.636, 9.876, 13.532], [3.746, 3.457, 11.093], [0.978, 5.796, 11.723], [9.98, 6.447, 5.421], [0.957, 7.116, 16.227], [4.756, 4.007, 8.57], [4.669, 0.483, 12.604], [0.583, 4.335, 8.91], [6.335, 9.21, 10.661], [3.55, 7.27, 11.332], [0.914, 9.46, 9.16], [7.845, 2.907, 6.684], [10.442, 2.388, 12.552], [1.95, 0.089, 9.72], [8.814, 4.104, 6.162], [8.344, 1.584, 5.848], [6.611, 7.559, 8.48], [1.002, 4.284, 5.767], [5.262, 9.753, 6.839], [1.362, 9.98, 6.647], [8.335, 0.04, 6.371], [10.143, 5.045, 6.261], [10.327, 1.209, 11.506], [5.351, 8.254, 6.215], [4.68, 5.153, 14.971], [9.146, 2.292, 14.939], [2.798, 0.661, 8.474], [10.23, 6.162, 12.588], [8.311, 1.292, 15.956], [7.274, 0.283, 15.314], [9.176, 7.733, 6.059], [5.084, 4.227, 7.001], [10.095, 8.07, 7.356], [2.203, 3.553, 6.593], [0.196, 9.522, 7.712], [6.27, 3.27, 6.433], [4.989, 9.603, 8.426], [3.473, 9.934, 12.263], [9.394, 0.018, 7.626], [8.942, 1.272, 10.524], [5.02, 3.41, 10.063], [2.123, 1.965, 6.288], [3.51, 4.49, 12.337], [10.256, 10.243, 12.214], [6.071, 4.43, 10.76], [6.756, 10.362, 6.71], [8.835, 9.25, 5.442], [1.969, 7.064, 11.262], [2.228, 10.298, 13.222], [10.26, 2.956, 9.083], [2.582, 0.539, 6.875], [6.294, 7.138, 6.932], [3.042, 9.954, 10.716], [7.734, 7.048, 6.252], [4.201, 4.128, 13.756], [7.598, 5.137, 12.779], [7.287, 3.952, 11.732], [8.067, 7.905, 13.549], [1.946, 4.74, 12.561], [1.129, 1.201, 10.524], [10.331, 5.324, 7.864], [5.628, 1.86, 10.098], [0.725, 5.068, 10.299], [8.813, 2.635, 9.604], [8.466, 3.79, 10.656], [3.7, 4.014, 6.185], [5.606, 8.486, 9.42], [4.992, 2.794, 20.787], [1.589, 7.684, 22.864], [5.087, 1.001, 24.391], [-0.161, 1.314, 22.565], [5.086, 3.808, 24.329], [4.677, 8.907, 15.72], [8.59, 2.434, 22.859], [5.238, 1.327, 19.216], [1.36, 2.59, 20.615], [1.587, 1.001, 24.386], [3.111, 3.808, 20.206], [6.773, 2.755, 19.12], [5.091, 9.061, 24.338], [5.09, 7.685, 22.868], [0.332, 4.294, 15.689], [4.825, 0.621, 17.238], [3.34, 10.35, 23.963], [3.323, 1.852, 19.154], [-0.159, 10.352, 23.961], [1.831, 1.642, 16.469], [3.339, 1.316, 22.571], [8.59, 6.249, 24.389], [5.084, 6.248, 24.391], [6.843, 9.093, 22.386], [1.45, 1.804, 18.528], [-0.161, 6.568, 22.569], [8.485, 1.527, 19.113], [5.516, 4.204, 15.996], [1.588, 6.248, 24.384], [3.339, 6.568, 22.569], [1.585, 3.808, 24.324], [6.838, 6.569, 22.576], [3.974, 8.397, 12.456], [3.332, 3.838, 22.374], [-0.164, 5.097, 23.954], [5.239, 7.776, 20.753], [-0.161, 9.088, 22.383], [8.755, 2.674, 20.771], [-0.147, 4.09, 20.276], [3.335, 5.098, 23.955], [5.088, 2.434, 22.862], [8.721, 10.396, 20.255], [1.656, 8.018, 20.652], [6.84, 10.351, 23.967], [2.553, 6.445, 18.207], [1.588, 2.433, 22.855], [6.786, 9.17, 20.235], [1.592, 9.059, 24.333], [8.588, 3.81, 24.328], [-0.166, 3.839, 22.37], [1.169, 5.274, 17.335], [3.211, 7.706, 16.76], [-0.089, 9.116, 20.26], [7.774, 5.572, 17.278], [6.837, 3.842, 22.376], [6.839, 1.319, 22.578], [8.591, 9.06, 24.341], [10.048, 8.132, 18.557], [2.119, 3.818, 18.261], [6.837, 5.099, 23.96], [6.446, 4.268, 20.389], [3.448, 7.18, 19.955], [10.124, 2.73, 18.643], [8.594, 1.002, 24.388], [8.591, 6.745, 18.878], [1.688, 5.144, 20.564], [4.64, 5.238, 19.934], [0.724, 10.462, 18.922], [8.938, 8.366, 16.002], [3.348, 9.092, 22.381], [8.634, 7.848, 20.69], [8.59, 7.687, 22.869], [6.632, 6.934, 12.731], [7.532, 2.513, 16.788], [9.209, 0.641, 17.142], [3.596, 0.293, 15.768], [0.236, 0.228, 14.821], [5.368, 10.507, 20.564], [9.855, 7.026, 14.735], [8.203, 5.21, 20.155], [2.228, 9.472, 16.474], [7.548, 4.287, 15.845], [6.604, 9.348, 16.805], [5.834, 6.24, 14.464], [0.632, 8.318, 13.838], [10.238, 5.442, 18.62], [6.889, 2.605, 12.528], [4.202, 5.919, 11.953], [3.494, 5.955, 15.65], [6.902, 10.657, 18.516], [7.072, 8.02, 18.484], [4.09, 8.318, 18.408], [6.456, 0.749, 11.622], [0.644, 2.49, 14.697], [0.077, 9.447, 16.95]]}, "run_times": ["melt and quench of 2 cells with the learned potential PET-MAD, 64 runs (167 atoms): 2,198 to 5,566 s each on 4 vCPUs (AMD EPYC, Intel Xeon).", "r²SCAN relaxation, 126 runs (167 atoms): 464 to 2,508 s each on 16 vCPUs (AMD EPYC, Intel Xeon).", "HSE06 single point, 4 runs (167 atoms): 649 to 1,400 s each on 16 vCPUs (AMD EPYC, Intel Xeon)."]}